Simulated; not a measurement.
{"formula": "C5H3BrO2", "space_group": "P2_1/c", "property": "band gap", "method": {"name": "HSE06, without phonons or spin–orbit coupling, but for the values that name the coupling", "program": "dft", "known_error": ""}, "notes": ["Coordinates of k are in the reciprocal axes of the conventional cell."], "structure": {"cell": {"a": 7.93, "b": 5.863, "c": 13.121, "beta": 121.91}, "sites": [["C", "4e", 0.1361, 0.2416, 0.4821], ["C", "4e", 0.1666, 0.0954, 0.4131], ["C", "4e", 0.2155, 0.1959, 0.6065], ["C", "4e", 0.2746, 0.6088, 0.9639], ["C", "4e", 0.3505, 0.6533, 0.0813], ["H", "4e", 0.0521, 0.1024, 0.9448], ["H", "4e", 0.1108, 0.1333, 0.3197], ["H", "4e", 0.4369, 0.6988, 0.6304], ["O", "4e", 0.2014, 0.1886, 0.1785], ["O", "4e", 0.324, -0.007, 0.6506], ["Br", "4e", 0.3087, 0.6885, 0.3648]], "relaxed_in": "r²SCAN+rVV10", "starting_structure": "a measured one from the Crystallography Open Database"}, "values": {"band_gap_eV": 3.42, "gap_type": "indirect", "valence_top_at": "Γ", "conduction_bottom_at": "zone-boundary point k = (0.5, 0.5, −0.5)", "least_direct_gap_eV": 3.59, "least_direct_gap_at": "zone-boundary point k = (0.5, 0.5, −0.5)", "band_gap_with_spin_orbit_eV": 3.42}, "ground_state": {"method": "r²SCAN+rVV10", "program": "dft", "energy_above_hull_meV_per_atom": 326, "band_gap_eV": 2.6, "magnetic_order": "none"}, "notes_on_the_results": {"notes": ["Spin–orbit coupling doesn't change the gap in r²SCAN on this structure, and so is taken not to change HSE06's.", "The remaining notes are on the crystal's structure and ground state.", "Its volume ends 6% smaller than in the measured structure from which it began. The calculation leaves out thermal and zero-point expansion.", "Another structure of this formula, a measured one (COD 4027137) in space group Pna2_1, made of separate C₅H₃O₂Br molecules whose atoms are bonded differently, lies 10 meV per atom below the crystal."]}, "run_times": {"this_property": ["HSE06 single point with band energies (44 atoms, 18 k-points, bands at 7 k-points): 37 s on 16 vCPUs (AMD EPYC).", "r²SCAN single point (44 atoms, 18 k-points): 13 s on 4 vCPUs (AMD EPYC).", "r²SCAN single point (44 atoms, 80 k-points): 14 s on 16 vCPUs (AMD EPYC).", "r²SCAN single point with band energies, 2 runs (44 atoms, 18 k-points): 12 s (bands at 31 k-points) and 16 s (bands at 58 k-points) on 16 vCPUs (AMD EPYC).", "r²SCAN+SOC single point with band energies (44 atoms, 18 k-points, with a search for the band edges over many further k-points): 23 s on 16 vCPUs (AMD EPYC).", "Together these used 28 vCPU-minutes.", "Of these, the runs added for a study of the band edges with spin–orbit coupling (methods run: r²SCAN, r²SCAN+SOC) used 18 vCPU-minutes.", "A calculation may also rest on runs that weren't added for it."]}}